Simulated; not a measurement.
{"formula": "C8H24Cu5N34", "space_group": "P-1", "property": "Bader charges", "method": {"name": "r²SCAN+rVV10, with Bader's analysis of the density", "program": "our DFT code", "known_error": "In our tests on over 100 crystals, our DFT code's and VASP's mean charges of an element differed by 0.01 e in the median, and by about 0.3 e at most, in perchlorates, where our DFT code's match a calculation with all the electrons."}, "notes": ["Sites are numbered by element in the order of the structure's list, and are given only where an element's atoms differ by 0.05 e or more.", "A Bader charge is not an oxidation state: in a salt it's usually smaller, and in an alloy it also counts how the atoms share the space.", "Our own script averages the atoms' charges, and gives any maximum of the density on a bond between two like atoms of a non-metal or metalloid to those atoms.", "The remaining notes are on the crystal's structure and ground state.", "r²SCAN makes azides too stable beside N₂. So an azide can seem stable though the real one would release energy by giving off N₂.", "Without a U, the gap in r²SCAN+rVV10 of a compound with moments on an open d shell can be several times too narrow.", "r²SCAN+rVV10 can choose the wrong magnetic order, or give one to a crystal that really has none."], "caution": "The crystal's structure or ground state is in some doubt; see the notes after the results.", "structure": {"cell": {"a": 7.543, "b": 9.247, "c": 11.048, "alpha": 112.08, "beta": 91.33, "gamma": 94.96}, "sites": [["Cu", "1a", 0, 0, 0], ["Cu", "2i", 0.3098, 0.6344, 0.1797], ["Cu", "2i", 0.3595, 0.9031, 0.0543], ["C", "2i", -0.0071, 0.6828, 0.3237], ["C", "2i", 0.1506, 0.751, 0.4212], ["C", "2i", 0.2798, 0.5021, 0.3742], ["C", "2i", 0.4677, 0.746, 0.4534], ["N", "2i", 0.0524, 0.6717, 0.194], ["N", "2i", 0.139, 0.9844, 0.149], ["N", "2i", 0.1524, 0.074, 0.2624], ["N", "2i", 0.1675, 0.1534, 0.371], ["N", "2i", 0.1947, 0.8906, 0.9044], ["N", "2i", 0.1904, 0.7807, 0.802], ["N", "2i", 0.1944, 0.6767, 0.7045], ["N", "2i", 0.1895, 0.277, 0.0438], ["N", "2i", 0.2414, 0.0609, 0.7137], ["N", "2i", 0.2713, 0.5868, 0.9886], ["N", "2i", 0.3057, 0.6617, 0.3725], ["N", "2i", 0.3227, 0.2267, 0.0528], ["N", "2i", 0.3682, 0.5154, 0.9109], ["N", "2i", 0.3877, 0.0886, 0.7536], ["N", "2i", 0.4555, 0.4462, 0.8267], ["N", "2i", 0.4535, 0.1706, 0.0688], ["N", "2i", 0.4568, 0.8816, 0.2104], ["H", "2i", 0.0225, 0.4153, 0.8798], ["H", "2i", 0.0562, 0.4343, 0.6829], ["H", "2i", 0.038, 0.7729, 0.1791], ["H", "2i", 0.1154, 0.2427, 0.6473], ["H", "2i", 0.1204, 0.7515, 0.5175], ["H", "2i", 0.1897, 0.8723, 0.4322], ["H", "2i", 0.1625, 0.4361, 0.3127], ["H", "2i", 0.2632, 0.509, 0.4743], ["H", "2i", 0.3965, 0.4417, 0.3363], ["H", "2i", 0.4181, 0.3176, 0.5848], ["H", "2i", 0.4535, 0.7556, 0.5546], ["H", "2i", 0.4888, 0.8632, 0.4518]], "relaxed_in": "r²SCAN+rVV10", "starting_structure": "a measured one from the Crystallography Open Database"}, "values": {"mean_charges_e": {"Cu": 1.1, "C": 0.29, "N": -0.32, "H": 0.12}, "charges_of_unlike_sites_e": {"Cu1": 1.13, "Cu2": 1.08, "Cu3": 1.1, "N1": -1.11, "N2": -0.42, "N3": -0.19, "N4": 0.02, "N5": -0.39, "N6": -0.19, "N7": -0.03, "N8": -0.12, "N9": -0.04, "N10": -0.25, "N11": -1.07, "N12": -0.22, "N13": -0.19, "N14": -0.21, "N15": -0.2, "N16": -0.34, "N17": -0.4, "H1": 0.43, "H2": 0.06, "H3": 0.44, "H4": 0.08, "H5": 0.08, "H6": 0.04, "H7": 0.05, "H8": 0.06, "H9": 0.06, "H10": 0.06, "H11": 0.05, "H12": 0.04}, "mean_basin_volumes_Å3": {"Cu": 10.3, "C": 8.3, "N": 13.1, "H": 5.9}}, "ground_state": {"method": "r²SCAN+rVV10", "program": "our DFT code", "energy_above_hull_meV_per_atom": 376, "magnetic_order": "antiferromagnetic", "kind_of_order_is_decided_in_this_method": false}, "notes_on_the_results": {"notes": ["The remaining notes are on the crystal's structure and ground state.", "Its volume ends 6% smaller than in the measured structure from which it began. The calculation leaves out thermal and zero-point expansion.", "The magnetic order is undecided, since the lowest states are too close to rank with confidence.", "The gap depends on the order: in r²SCAN+rVV10 and on the same k-points, another state, with a net moment of 1.0 μB per formula unit, has a gap that is 0.08 eV wider."]}, "run_times": {"this_property": ["Our DFT code, r²SCAN+rVV10 single point with Bader charges (142 atoms, 32 k-points, spin-polarised): 8.3 min on 16 vCPUs (AMD EPYC)."]}}